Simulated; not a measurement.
{"formula": "MgS", "space_group": "R3m", "property": "electric field gradients and quadrupole couplings", "method": {"name": "r²SCAN", "program": "dft", "known_error": "In our tests on 74 crystals, 83 quadrupole couplings of various elements lay typically 10% from the measured ones, and within 25% four times in five, though small ones can be far off."}, "notes": ["The gradients are for atoms at rest. Vzz is the tensor's principal value of largest size. A coupling is the size of eQVzz/h, for the isotope's tabulated quadrupole moment Q (Stone, IAEA, INDC(NDS)-0833, 2021). A site's number counts its element's sites in the structure's order.", "The remaining notes are on the crystal's structure and ground state.", "The gap in r²SCAN is typically 20 to 30% too narrow, by our tests."], "structure": {"cell": {"a": 4.011, "c": 58.633}, "sites": [["Mg", "3a", 0, 0, 0], ["Mg", "3a", 0, 0, 0.111], ["Mg", "3a", 0, 0, 0.222], ["Mg", "3a", 0, 0, 0.389], ["Mg", "3a", 0, 0, 0.611], ["Mg", "3a", 0, 0, 0.8334], ["S", "3a", 0, 0, 0.0419], ["S", "3a", 0, 0, 0.1529], ["S", "3a", 0, 0, 0.2639], ["S", "3a", 0, 0, 0.4308], ["S", "3a", 0, 0, 0.6529], ["S", "3a", 0, 0, 0.8751]], "relaxed_in": "r²SCAN", "starting_structure": "a calculated one from the Alexandria database"}, "values": {"sites": {"Mg1": {"Vzz_1e21_V_per_m2": 0.065, "asymmetry": 0.0, "Vzz_axis": "along c (towards a neighbouring S)", "isotope": "25Mg", "quadrupole_coupling_size_MHz": 0.311, "highest_NQR_line_MHz": 0.093}, "Mg2": {"Vzz_1e21_V_per_m2": 0.101, "asymmetry": 0.0, "Vzz_axis": "along c (towards a neighbouring S)", "isotope": "25Mg", "quadrupole_coupling_size_MHz": 0.485, "highest_NQR_line_MHz": 0.146}, "Mg3": {"Vzz_1e21_V_per_m2": 0.091, "asymmetry": 0.0, "Vzz_axis": "along c (towards a neighbouring S)", "isotope": "25Mg", "quadrupole_coupling_size_MHz": 0.44, "highest_NQR_line_MHz": 0.132}, "Mg4": {"Vzz_1e21_V_per_m2": -0.021, "asymmetry": 0.0, "Vzz_axis": "along c (towards a neighbouring S)", "isotope": "25Mg", "quadrupole_coupling_size_MHz": 0.103, "highest_NQR_line_MHz": 0.031}, "Mg5": {"Vzz_1e21_V_per_m2": 0.055, "asymmetry": 0.0, "Vzz_axis": "along c (towards a neighbouring S)", "isotope": "25Mg", "quadrupole_coupling_size_MHz": 0.266, "highest_NQR_line_MHz": 0.08}, "Mg6": {"Vzz_1e21_V_per_m2": -0.021, "asymmetry": 0.0, "Vzz_axis": "along c (towards a neighbouring S)", "isotope": "25Mg", "quadrupole_coupling_size_MHz": 0.099, "highest_NQR_line_MHz": 0.03}, "S1": {"Vzz_1e21_V_per_m2": 0.084, "asymmetry": 0.0, "isotope": "33S", "quadrupole_coupling_size_MHz": 0.14, "highest_NQR_line_MHz": 0.07}, "S2": {"Vzz_1e21_V_per_m2": 0.082, "asymmetry": 0.0, "isotope": "33S", "quadrupole_coupling_size_MHz": 0.138, "highest_NQR_line_MHz": 0.069}, "S3": {"Vzz_1e21_V_per_m2": -0.105, "asymmetry": 0.0, "isotope": "33S", "quadrupole_coupling_size_MHz": 0.176, "highest_NQR_line_MHz": 0.088}, "S4": {"Vzz_1e21_V_per_m2": -0.1, "asymmetry": 0.0, "isotope": "33S", "quadrupole_coupling_size_MHz": 0.168, "highest_NQR_line_MHz": 0.084}, "S5": {"Vzz_1e21_V_per_m2": -0.104, "asymmetry": 0.0, "isotope": "33S", "quadrupole_coupling_size_MHz": 0.174, "highest_NQR_line_MHz": 0.087}, "S6": {"Vzz_1e21_V_per_m2": -0.102, "asymmetry": 0.0, "isotope": "33S", "quadrupole_coupling_size_MHz": 0.171, "highest_NQR_line_MHz": 0.085}}}, "ground_state": {"method": "r²SCAN", "program": "dft", "energy_above_hull_meV_per_atom": 29, "magnetic_order": "none"}, "notes_on_the_results": {"notes": ["The remaining notes are on the crystal's structure and ground state.", "The crystal lies 29 meV per atom above another structure of this formula, a measured one (COD 9008672) in space group Fm-3m."]}, "run_times": {"this_property": ["r²SCAN single point with electric field gradients (12 atoms, 196 k-points): 12 s on 4 vCPUs (AMD EPYC)."]}}